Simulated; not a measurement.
{"material": "Ga0.75Sc0.25N with Al on 50% of the cation sites, stress-free", "series": ["Ga0.75Sc0.25N with n Al on cation sites, in a cell of 48 formula units, stress-free: the number n changes"], "method": "Plane-wave PAW DFT in our DFT code, with static nuclei, in a neutral periodic cell of 48 formula units, Al24Sc12Ga12N48. Structures were searched with the learned potential PET-MAD, which also proposed the steps, and relaxed on r²SCAN+rVV10's forces at the k-point (¼, ¼, ¼). Values in r²SCAN, PBEsol and LDA are each relaxed again in that functional, on its own lattice, and HSE06's are single points on the r²SCAN+rVV10 structures. Energies, gaps and charges are taken on four k-points that include Γ, after a search for lower electronic states, which also tries spin in the main method, and in the others if the gap is narrow. A gap is between the last filled and the first empty level there, a defect's included. The smooth cutoff is centred at 570 eV, or 510 eV in HSE06. The cell's size and c/a are free, and it keeps its hexagonal shape. The cations are in one fixed quasi-random arrangement. Coordinations are Hoppe's effective ones, with their weighted bond lengths. The dopants' and vacancies' sites aren't searched again in the reversed state, so it can differ in energy. Uniform reversal is a climbing elastic band on which the columns of atoms along c are held in step. The atoms are otherwise free. A barrier is its top over the starting state. That top wasn't tested for a second unstable direction, so a lower way may lie beside it. The polarisation is half the charge that a reversal moves along c, by Berry phases. Those phases, and the images' and the reversed state's energies, are at (¼, ¼, ¼). The steepest slope is the field along c at which the band's own path would run downhill throughout. Nothing is relaxed in a field, so it only estimates the intrinsic coercive field. Real films switch by nuclei and moving walls, at lower fields. The free path holds no atoms, and its barrier depends on the cell's size. It was searched with PET-MAD, on which its way between the saddles rests. The other methods have only the saddle that is highest in the main one.", "known_errors": ["The checks against measurements give mean differences, for r²SCAN+rVV10 unless another method is named. Our marks were set beforehand. A value's is in brackets, and changes between compositions or stresses have to be within 50% of their size, with 80% going the right way.", "The polarisation, against the remanent one of AlScN, AlBN, AlYN, AlGdN, GaScN and ZnMgO films: 7% off on 15 values (mark 10%); the changes are 37% off; 6 of 6 go the right way. This met our marks.", "The steepest slope of a uniform reversal's energy against its polarisation, in stress-free cells, against alloy films' coercive fields: 4.0 times as large on 9 values (mark 50%). This missed our marks. In clamped AlScN it's 6 times. Films switch by nuclei and moving walls.", "That slope's relative changes, against those of coercive fields: the changes are 39% off; 12 of 14 go the right way. This met our marks.", "Barriers have no measured values. Other dopants weren't checked, nor the effects of vacancies.", "VASP's r²SCAN+rVV10 differs by 1% on 6 barriers (of 228 meV per formula unit on average).", "In undoped crystals, on 24 barriers (of 409 meV per formula unit on average), the differences from the RPA are 3% for r²SCAN+rVV10, 4% for r²SCAN, 8% for PBEsol, 4% for LDA and 2% for HSE06.", "The free path is searched twice, the second time harder, and the lower sound one is kept. ", "Our DFT code warns that the Berry phases' mesh is coarse, but 2×2×4 k-points changed 7 polarisations by 0.2% at most.", "Another quasi-random arrangement of the dopants changed 12 uniform barriers by 4% on average, and 19 meV per formula unit at most."], "starting_state": {"r²SCAN+rVV10": {"a_A": 3.236, "c_A": 5.065, "c_over_a": 1.565, "mean_u": 0.3883, "least_and_most_buckling_of_a_column_A": [0.39, 0.66], "volume_per_cation_site_A3": 22.96, "by_element": {"Al": {"coordination": 4.0, "bond_A": 1.902, "bader_charge_e": 2.5}, "Ga": {"coordination": 4.0, "bond_A": 1.955, "bader_charge_e": 1.64}, "Sc": {"coordination": 4.0, "bond_A": 2.074, "bader_charge_e": 1.89}, "N": {"coordination": 3.8, "bond_A": 1.945, "bader_charge_e": -2.13}}}, "gap_eV": {"r²SCAN+rVV10": 3.82, "HSE06": 4.6}}, "uniform_reversal": {"by the layered hexagonal structure": {"motion": "Each buckled layer flattens, and buckles the other way.", "barrier_meV_per_formula_unit": {"r²SCAN+rVV10": 172.1, "r²SCAN": 183.2, "PBEsol": 140.3, "LDA": 136.3, "HSE06": 173.8}, "polarisation_uC_per_cm2": {"r²SCAN+rVV10": 118.9, "r²SCAN": 119.0, "PBEsol": 118.3, "LDA": 119.8}, "steepest_slope_as_a_field_there_and_back_MV_per_cm": {"r²SCAN+rVV10": [21.2, 20.6], "r²SCAN": [22.2, 21.6], "PBEsol": [17.8, 17.4], "LDA": [17.7, 17.3]}, "reversed_state's_energy_meV_per_formula_unit": {"r²SCAN+rVV10": 2.8, "r²SCAN": 2.8, "PBEsol": 2.3, "LDA": 2.5}, "r²SCAN+rVV10": {"anions'_mean_travel_against_the_cations_A": 1.133, "effective_charge_of_an_anion_over_that_travel_e": -3.01, "images": {"charge_switched_uC_per_cm2": [0.0, 7.2, 17.1, 30.7, 51.1, 79.9, 120.1, 158.8, 187.0, 206.8, 220.5, 230.4, 237.7], "energy_meV_per_formula_unit": [0.0, 9.6, 36.8, 77.5, 126.5, 162.8, 171.9, 162.3, 125.9, 78.9, 38.8, 12.2, 2.8], "largest_force_left_eV_per_A": 0.03}}, "top": {"r²SCAN+rVV10": {"a_A": 3.402, "c_A": 4.346, "c_over_a": 1.278, "mean_u": 0.5013, "least_and_most_buckling_of_a_column_A": [-0.01, 0.0], "volume_per_cation_site_A3": 21.78, "by_element": {"Al": {"coordination": 4.5, "bond_A": 1.963, "bader_charge_e": 2.51}, "Ga": {"coordination": 4.4, "bond_A": 2.005, "bader_charge_e": 1.69}, "Sc": {"coordination": 4.8, "bond_A": 2.112, "bader_charge_e": 1.89}, "N": {"coordination": 4.4, "bond_A": 2.005, "bader_charge_e": -2.15}}}, "gap_eV": {"r²SCAN+rVV10": 2.42, "HSE06": 3.29}}}}, "lowest_free_path_found": {"search": "PET-MAD relaxed 10 paths, towards 1 reversed state. The one that was kept, by its r²SCAN+rVV10 top, began as the route by the layered hexagonal structure, taken by single columns. It has 19 high summits in PET-MAD, of which r²SCAN+rVV10 refined 2.", "barrier_meV_per_formula_unit": {"r²SCAN+rVV10": 80.6, "r²SCAN": 78.0, "PBEsol": 76.2, "LDA": 79.1, "HSE06": 76.8}, "r²SCAN+rVV10": {"barrier_eV_per_cell": 3.87, "barrier_over_the_lowest_uniform_one": 0.47, "columns_at_the_top": {"under a fifth of the way": 7, "on their way": 1, "over four fifths of the way": 16}}, "top": {"r²SCAN+rVV10": {"a_A": 3.257, "c_A": 5.059, "c_over_a": 1.553, "mean_u": 0.5435, "least_and_most_buckling_of_a_column_A": [-0.64, 0.64], "volume_per_cation_site_A3": 23.24, "by_element": {"Al": {"coordination": 3.9, "bond_A": 1.899, "bader_charge_e": 2.5}, "Ga": {"coordination": 3.9, "bond_A": 1.944, "bader_charge_e": 1.64}, "Sc": {"coordination": 4.0, "bond_A": 2.079, "bader_charge_e": 1.89}, "N": {"coordination": 3.8, "bond_A": 1.942, "bader_charge_e": -2.13}}}, "gap_eV": {"r²SCAN+rVV10": 3.26, "HSE06": 4.04}}}, "changes": {"from": "GaN with Sc on 25% of the cation sites, stress-free", "the barrier to uniform reversal by the layered hexagonal structure, in meV per formula unit": {"r²SCAN+rVV10": -96.1, "r²SCAN": -95.6, "PBEsol": -108.0, "LDA": -115.8, "HSE06": -102.3, "methods_agree_on_the_sign": "yes"}, "the barrier on the lowest free path found, in meV per formula unit": {"r²SCAN+rVV10": -14.8, "r²SCAN": -12.7, "PBEsol": -12.5, "LDA": -15.3, "HSE06": -11.3, "methods_agree_on_the_sign": "yes"}, "the polarisation that reverses by the layered hexagonal structure, in μC/cm²": {"r²SCAN+rVV10": -2.5, "r²SCAN": -2.1, "PBEsol": -3.2, "LDA": -3.9, "methods_agree_on_the_sign": "yes"}}, "r²SCAN+rVV10_structure_at_the_top_by_the_layered_hexagonal_structure": {"cell_A": [[10.206, 0.0, 0.0], [0.0, 11.785, 0.0], [0.0, 0.0, 8.692]], "fractional_positions": {"Al": "0.9954 0.0063 0.9705; 0.1571 0.2513 0.9689; 0.9934 0.0028 0.4741; 0.1562 0.2502 0.4745; 0.9944 0.1691 0.7195; 0.1547 0.4154 0.7198; 0.9997 0.6679 0.2316; 0.9959 0.4988 0.4756; 0.9942 0.6646 0.7133; 0.3292 0.1723 0.2243; 0.5034 0.4130 0.2252; 0.5066 0.2478 0.4712; 0.5040 0.9206 0.2255; 0.5069 0.9154 0.7180; 0.8372 0.2507 0.9630; 0.6725 0.9992 0.4725; 0.8332 0.2486 0.4793; 0.6732 0.1647 0.7173; 0.8357 0.4172 0.7182; 0.6716 0.5021 0.9683; 0.8388 0.9164 0.2289; 0.6724 0.4988 0.4743; 0.8370 0.7523 0.4722; 0.6762 0.6689 0.7173", "Ga": "0.9981 0.1650 0.2237; 0.1628 0.4136 0.2227; 0.9962 0.4982 0.9687; 0.1601 0.9212 0.2223; 0.1594 0.7517 0.4722; 0.1593 0.9192 0.7215; 0.3316 0.4952 0.9694; 0.5056 0.7468 0.9690; 0.5073 0.7511 0.4735; 0.6706 0.1618 0.2255; 0.8358 0.7492 0.9724; 0.8359 0.9151 0.7172", "Sc": "0.1552 0.7528 0.9713; 0.3302 0.9999 0.9734; 0.5060 0.2504 0.9778; 0.3318 0.9988 0.4701; 0.3284 0.1726 0.7193; 0.5077 0.4176 0.7205; 0.3342 0.6672 0.2218; 0.3278 0.4896 0.4700; 0.3344 0.6691 0.7200; 0.6751 0.9964 0.9712; 0.8354 0.4139 0.2232; 0.6707 0.6697 0.2245", "N": "0.9955 0.0033 0.2243; 0.1620 0.2479 0.2234; 0.9963 0.1652 0.4807; 0.1483 0.4090 0.4782; 0.9951 0.0060 0.7215; 0.1495 0.2550 0.7219; 0.9961 0.1688 0.9639; 0.1603 0.4140 0.9661; 0.0076 0.5079 0.2312; 0.1561 0.7545 0.2236; 0.9959 0.6628 0.4745; 0.1507 0.9169 0.4719; 0.9962 0.5019 0.7145; 0.1518 0.7525 0.7211; 0.9886 0.6587 0.9718; 0.1511 0.9270 0.9730; 0.3382 0.0053 0.2240; 0.5009 0.2472 0.2310; 0.3294 0.1807 0.4673; 0.5150 0.4110 0.4688; 0.3374 0.9923 0.7211; 0.5128 0.2433 0.7177; 0.3205 0.1770 0.9782; 0.5075 0.4253 0.9773; 0.3356 0.4851 0.2216; 0.5019 0.7631 0.2246; 0.3325 0.6706 0.4720; 0.5125 0.9166 0.4734; 0.3207 0.4908 0.7199; 0.5170 0.7541 0.7192; 0.3370 0.6635 0.9712; 0.5026 0.9087 0.9714; 0.6702 0.9960 0.2301; 0.8339 0.2413 0.2261; 0.6702 0.1637 0.4785; 0.8329 0.4145 0.4784; 0.6694 0.9999 0.7150; 0.8329 0.2519 0.7172; 0.6827 0.1696 0.9647; 0.8313 0.4130 0.9642; 0.6593 0.4957 0.2221; 0.8465 0.7561 0.2350; 0.6747 0.6631 0.4780; 0.8348 0.9176 0.4668; 0.6817 0.5077 0.7221; 0.8366 0.7507 0.7112; 0.6727 0.6643 0.9650; 0.8478 0.9108 0.9808"}}, "run_times": ["one route's r²SCAN+rVV10 relaxations and elastic bands in our DFT code, with starts and steps from PET-MAD (96 atoms): 427 s on 8 vCPUs (AMD EPYC).", "a search for paths with PET-MAD, and its r²SCAN+rVV10 saddles in our DFT code (96 atoms): 2,692 s on 16 vCPUs (Intel Xeon).", "a search for paths with PET-MAD, and its r²SCAN+rVV10 saddles in our DFT code (96 atoms): 17,658 s on 8 vCPUs (Intel Xeon).", "r²SCAN+rVV10 single points in our DFT code, with a search for lower electronic states and Bader charges (96 atoms): 1,197 s on 8 vCPUs (Intel Xeon).", "the phases, bands and saddle relaxed again in r²SCAN, in our DFT code, with steps from PET-MAD (96 atoms): 404 s on 8 vCPUs (AMD EPYC).", "r²SCAN single points in our DFT code, with a search for lower electronic states (96 atoms): 464 s on 8 vCPUs (Intel Xeon).", "the phases, bands and saddle relaxed again in PBEsol, in our DFT code, with steps from PET-MAD (96 atoms): 672 s on 8 vCPUs (Intel Xeon).", "PBEsol single points in our DFT code, with a search for lower electronic states (96 atoms): 58 s on 8 vCPUs (AMD EPYC).", "the phases, bands and saddle relaxed again in LDA, in our DFT code, with steps from PET-MAD (96 atoms): 379 s on 8 vCPUs (AMD EPYC).", "LDA single points in our DFT code, with a search for lower electronic states (96 atoms): 140 s on 8 vCPUs (Intel Xeon).", "HSE06 single points in our DFT code, with a search for lower electronic states (96 atoms): 963 s on 16 vCPUs (AMD EPYC).", "r²SCAN+rVV10 single points in our DFT code, with a search for lower electronic states and Berry phases (96 atoms): 714 s on 16 vCPUs (Intel Xeon).", "r²SCAN single points in our DFT code, with a search for lower electronic states and Berry phases (96 atoms): 417 s on 8 vCPUs (Intel Xeon).", "PBEsol single points in our DFT code, with a search for lower electronic states and Berry phases (96 atoms): 81 s on 8 vCPUs (AMD EPYC).", "LDA single points in our DFT code, with a search for lower electronic states and Berry phases (96 atoms): 84 s on 8 vCPUs (AMD EPYC)."]}